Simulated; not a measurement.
{"formula": "GaAl2N3", "space_group": "Cm", "property": "large polarons", "method": {"name": "r²SCAN, by Fröhlich's model and Feynman's solution of it, from the band masses, the Born charges and the vibrations at Γ", "program": "dft", "known_error": "In our tests on six simple semiconductors and halides, the electrons' coupling lay within 20% of the value that follows from measurements in five (listed by Devreese, arXiv:cond-mat/0004497) and was half of it in CuCl (whose measured phonon we took from memory), and holes, edges of d or f bands and compounds of Pb, Bi or Po weren't tested."}, "notes": ["Masses are in electron masses, at the polar phonons' energy from each band edge, and α is the Fröhlich coupling. The model leaves out short-range forces, which can trap a carrier whatever its α.", "The remaining notes are on the crystal's structure and ground state.", "The gap in r²SCAN is typically 20 to 30% too narrow, by our tests."], "structure": {"cell": {"a": 11.475, "b": 3.131, "c": 7.413, "beta": 104.81}, "sites": [["Ga", "2a", 0, 0, 0], ["Ga", "2a", 0.3325, 0, 0.6641], ["Al", "2a", 0.0556, 0, 0.6086], ["Al", "2a", 0.3866, 0, 0.2773], ["Al", "2a", 0.6655, 0, 0.3324], ["Al", "2a", 0.7208, 0, 0.945], ["N", "2a", 0.1282, 0, 0.8691], ["N", "2a", 0.1784, 0, 0.4784], ["N", "2a", 0.4621, 0, 0.5367], ["N", "2a", 0.5144, 0, 0.1574], ["N", "2a", 0.7913, 0, 0.2067], ["N", "2a", 0.8451, 0, 0.8202]], "relaxed_in": "r²SCAN", "starting_structure": "a calculated one from the Materials Project"}, "values": {"electron_frohlich_coupling": 0.627, "electron_polaron_binding_meV": 66, "electron_polaron_mass_m_e": 0.31, "hole_frohlich_coupling": 1.79, "hole_polaron_binding_meV": 191, "hole_polaron_mass_m_e": 3.0, "mean_longitudinal_polar_phonon_meV": 105}, "ground_state": {"method": "r²SCAN", "program": "dft", "energy_above_hull_meV_per_atom": 6, "magnetic_order": "none"}, "notes_on_the_results": {"notes": ["ε∞ is 4.56 and ε₀ is 8.69, and 1/ε∞ − 1/ε₀, as a mean over directions, is 0.104. The longitudinal polar modes that screen most lie at about 107 meV.", "Electrons, at Γ: the conductivity mass is 0.28, and α uses ⟨√m⟩² = 0.28. Summed over the polar modes, α is 0.63, and with a mean phonon of 105 meV the length √(ħ/2mω) is 11.4 Å. The polaron is bound by 66.1 meV, and its mass is 0.31.", "Holes, at Γ: the conductivity mass is 2.1, and α uses ⟨√m⟩² = 2.3, over 2 bands. Summed over the polar modes, α is 1.79, and with a mean phonon of 105 meV the length √(ħ/2mω) is 4.0 Å. That is only a few atomic spacings, so the model's values are rough. The polaron is bound by 191 meV, and its mass is 3.0. The bands' mixing, which is left out, would make the polaron heavier. By direction and band, the masses run from about 1.1 to 5.8 or more, so one mass stands for them only roughly."]}, "run_times": {"this_property": ["r²SCAN DFPT Γ-point phonons, permittivity and Born charges with their ground state (12 atoms, 81 k-points, 160-point k-mesh for the field's response in a reduced basis): 2.9 min on 16 vCPUs (AMD EPYC).", "r²SCAN single point with band energies (12 atoms, 81 k-points, bands at 105 k-points): 27 s on 4 vCPUs (AMD EPYC).", "Together these used 48 vCPU-minutes."]}}